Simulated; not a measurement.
{"formula": "Sc(TeO3)F", "space_group": "Pnna", "property": "point defect", "of": {"defect": "V on Sc's site", "site": ["Sc", "4d", 0.072, 0.25, 0.25]}, "method": {"name": "r²SCAN supercell at one k-point, searched from several starting structures in PBEsol, relaxed in VASP, given its energies by single points in our DFT code, corrected for its size, and set against HSE06's band edges", "program": "VASP 6.6.1 for the supercells' structures, with our DFT code for their energies, our DFT code for the band edges and the permittivity, and pydefect 0.10.1 for the correction", "known_error": "Twenty-nine levels of Ti to Cu, nearly all in tetrahedral semiconductors, were 0.2 eV from measured ones on average, but both in gaps of over 3.5 eV were 0.8 too high; formation energies were 0.5 eV off for Schottky and Frenkel pairs, nearly all in halides, and a like calculation of neutral oxygen vacancies was 0.8 eV off. All those tests but the oxygen vacancies' had VASP's energies for the supercells, and not our DFT code's. The cells weren't relaxed again in our DFT code, which would usually change the energies only slightly. A capture's relaxation and emission peak are more sensitive to that."}, "notes": ["The remaining notes are on the crystal's structure and ground state.", "The gap in r²SCAN is typically 20 to 30% too narrow, by our tests."], "caution": "Some of these results are doubtful; see the notes after them.", "structure": {"cell": {"a": 5.796, "b": 22.125, "c": 5.538}, "sites": [["Sc", "4c", 0.25, 0, 0.1776], ["Sc", "4d", 0.072, 0.25, 0.25], ["Te", "8e", 0.2067, 0.6076, 0.8046], ["O", "8e", 0.0455, 0.1606, 0.3508], ["O", "8e", 0.0561, 0.5505, 0.5948], ["O", "8e", 0.1367, 0.5608, 0.0749], ["F", "8e", 0.1849, 0.7315, 0.5019]], "relaxed_in": "r²SCAN", "starting_structure": "a measured one from the Crystallography Open Database"}, "values": {"host_band_gap_eV": 4.59, "stable_charges": [2, 1, 0, -1], "transition_levels": [{"charges": "+2/+1", "above_valence_band_eV": 0.35, "below_conduction_band_eV": 4.25}, {"charges": "+1/0", "above_valence_band_eV": 1.8, "below_conduction_band_eV": 2.79}, {"charges": "0/-1", "above_valence_band_eV": 3.36, "below_conduction_band_eV": 1.24}], "formation_energy_with_fermi_level_at_valence_band_top_eV": {"+2": -1.23, "+1": -0.88, "0": 0.93, "-1": 4.29}, "formation_energy_with_fermi_level_in_mid_gap_eV": 0.93, "growth_for_these_energies": {"favours_the_defect": "most", "chemical_potentials_from_elements_at_0_K_eV": {"V": -4.92, "Sc": -7.7}, "in_equilibrium_with": ["elemental Te", "solid ScF₃ from the Materials Project", "solid TeO₂ from the Materials Project", "solid ScVTe₂O₈ from the Materials Project"]}, "unpaired_electrons": {"+2": 0, "+1": 1, "0": 2, "-1": 3}, "capture_of_a_carrier": {"charge_before": 1, "captures": "electron", "zero_phonon_line_eV": 2.79, "relaxation_energy_eV": 1.23, "mean_phonon_energy_meV": 74, "huang_rhys_factor": 16.6, "classical_barrier_to_nonradiative_capture_eV": 0.49, "emission_peak_if_radiative_eV": 1.56, "emission_width_at_300_K_eV": 0.75}}, "ground_state": {"method": "r²SCAN", "program": "our DFT code", "energy_above_hull_meV_per_atom": 0, "magnetic_order": "none"}, "notes_on_the_results": {"notes": ["Charges from +2 to −2 were calculated, in a supercell of 192 atoms whose images lie 11.6 Å apart. There, at one mean-value k-point, away from Γ, VASP relaxed 32 defect structures with PBEsol, and then, with r²SCAN, the best at each charge that the defect held. A relaxation stops, often at its first step in the second functional, once it is predicted to gain under 4 meV more in the first or 8 meV in the second, and that gain is counted. One that runs out of steps may have up to 50 meV left. The size correction (after Kumagai and Oba) uses a static permittivity taken as 11.1 to 14.3 by axis. In our DFT code's perturbation theory with r²SCAN a polar vibration is too near zero in frequency to fix the permittivity, and that vibration is taken as real and very soft.", "Aligned by the mean electrostatic potential, HSE06's valence-band top lies 0.50 eV below r²SCAN's, and its conduction-band bottom 0.38 eV above r²SCAN's, whose gap is 3.72 eV with the supercell's settings. These values leave out spin–orbit coupling, which narrows the ground state's gap by 0.02 eV. Unless it is said below, a deep level stays put while those edges move, so its depth changes by that edge's shift.", "The formation energies and levels are from single points in our DFT code with r²SCAN, at the same k-point, on the structures that VASP relaxed: the perfect cell's and the defect's at charges of +2, +1, 0 and −1. The elements' energies are our DFT code's too, as the chemical potentials are. The structures, the spins, the orbitals that decide which states count and the relaxation that follows a capture are VASP's. So are r²SCAN's own gap and band edges above, and the energy by which the perfect crystal traps a carrier, which therefore compares only roughly with the energies here.", "At a charge of +2, it has 2 O at 1.77 Å and 4 F at 1.85 to 1.93 Å, where Sc had 4 F at 2.02 to 2.07 Å and 2 O at 2.06 Å. At a charge of +1, with one unpaired electron and 84% of the atoms' spin on one V, it has 2 O at 1.82 Å and 4 F at 1.93 to 1.99 Å, where Sc had 4 F at 2.02 to 2.07 Å and 2 O at 2.06 Å. At a charge of 0, with two unpaired electrons and 95% of the atoms' spin on one V, it has 2 O at 1.96 Å and 4 F at 1.99 Å, where Sc had 4 F at 2.02 to 2.07 Å and 2 O at 2.06 Å. At a charge of −1, with three unpaired electrons and 95% of the atoms' spin on one V, it has 4 F at 2.08 Å and 2 O at 2.12 Å, where Sc had 4 F at 2.02 to 2.07 Å and 2 O at 2.06 Å.", "At a charge of +1 the defect can capture an electron from the conduction-band bottom, which frees 2.79 eV. The atoms then move, by 2.5 amu^½ Å in mass-weighted distance, and give 1.23 eV to phonons, so the emission peaks at 1.56 eV. Of that relaxation, 0.19 eV is the correction for the cell's size, mostly for the ions' polarisation beyond it. The motion and its forces are only those within the cell. By the forces that set off that motion, the phonons' mean energy is 74 meV, and so the Huang–Rhys factor is 17. That makes the band 0.71 eV wide at half its height in the cold, and 0.75 eV at 300 K. The two states' parabolas cross 0.49 eV up, which is the classical barrier to capture without light. Any error in HSE06's gap passes into these energies. Stiff modes rule the phonons' mean energy, so the Huang–Rhys factor is a lower bound. This isn't the light of a transition within V's own d or f shells, which wasn't calculated. The electron is taken from its band's edge, though by this method it first traps itself in this crystal, by 0.76 eV, which would lower the zero-phonon line by as much. In our tests in GaN, this method's emission peaks were 0.15 to 0.9 eV too low.", "At a charge of +2, −1 and −2 at least one starting structure didn't settle, or rearranged the whole cell, and is left out. It didn't settle on every site, so a lower one may have been missed. Where V has a partly filled d or f shell, its levels are less sure, since r²SCAN misplaces such a shell.", "F₂ and O₂ are taken as no richer than at 1000 K and 1 bar, and all else is at 0 K. With the Fermi level less than 0.88 eV above the valence-band top, or less than 0.31 eV below the conduction-band bottom, its energy is below zero, so it would form until it had pushed the Fermi level back.", "The level (+2/+1) lies inside r²SCAN's own valence band, and would leave the gap if it moved with that edge to HSE06's. By this method, the last hole at a charge of +2 is bound hardly more deeply, if at all, than one that traps itself in the perfect crystal, which gains 0.59 eV with its self-interaction avoided. So it may belong or pass to the host, and that charge may not be stable. Only the nearest neighbours are listed, so longer bonds may be left out. HSE06 often makes so wide a gap too narrow, by a few tenths of an eV or, in the widest, by over 2 eV, so levels may lie further from one edge or both than is given, and one just inside the true gap may be missed. The edges' error also passes into the formation energies of charged states, and of those with a shallow or localised carrier."]}, "run_times": {"this_property": ["Our DFT code, r²SCAN single point (48 atoms, 18 k-points): 24 s on 4 vCPUs (Intel Xeon).", "Our DFT code, HSE06 single point with band energies (48 atoms, 12 k-points, bands at 1 k-point): 3.4 min on 32 vCPUs (Intel Xeon).", "Our DFT code, r²SCAN single point with band energies (48 atoms, 30 k-points, bands at 4 k-points): 24 s on 16 vCPUs (Intel Xeon).", "Our DFT code, r²SCAN DFPT Γ-point phonons, permittivity and Born charges with their ground state (48 atoms, 18 k-points, further k-points of its own for the field's response): 3.6 min on 16 vCPUs (AMD EPYC).", "pydefect, finite-size charge corrections, 20 runs: 2 to 5 s each on 4 vCPUs, summing to 62 s.", "Our DFT code, r²SCAN single point, 2 runs (192 atoms, 1 k-point): 5.0 min and 5.7 min (charged cell) on 4 vCPUs (Intel Xeon).", "Our DFT code, r²SCAN single point, 3 runs (192 atoms, 1 k-point, spin-polarised): from 98 s to 8.5 min (both of those: charged cell) on 16 vCPUs (Intel Xeon), summing to 13 min.", "Its runs, timed or not, include those on the perfect crystal, and any on an element, but not those behind its hull of competing phases."]}}